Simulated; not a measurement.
{"formula": "TiMo2Cr", "space_group": "F-43m", "property": "relaxed structure and formation energy", "method": {"name": "r²SCAN", "program": "dft", "known_error": "On magnetic metals in our tests, it missed measured formation enthalpies by 0.08 eV per atom and volumes by 2% on average. Its competing phases and elements may have used any of our builds. Put on one zero, their energies agreed within 0.13 meV per atom in nine of ten, but about one magnetic run in fifty ended in another state."}, "notes": ["A learned potential took the relaxation's first steps, and DFT finished it. No distortion of lower symmetry was looked for, except any that an order of spins or orbitals brings, so the crystal may be unstable against one.", "The hull is built from a list of measured and predicted phases of these elements, in the same method. Most of those were relaxed by a learned potential and then loosely by DFT, which in a few left the potential's cell as it was.", "In our tests the cohesive energies of 22 transition metals missed by 0.4 eV per atom on average, and a compound carries its elements' errors in proportion.", "The states at the Fermi level are averaged over about 0.1 eV.", "A label such as Mo1 counts that element's sites, in the structure's order.", "The formation energy is relative to ω-Ti (lower in r²SCAN than its usual form), bcc Mo and antiferromagnetic bcc Cr.", "r²SCAN puts the magnetic metals Cr, Fe and Co too low in energy beside many of their compounds, so one that has been made can seem unstable, most of all where that element is among its competing phases. In our tests, the formation energies of CoSb, Co₂P, Zr₂Co, HfCo₂, FeGe, FeSi and Cr₃Si lay about 0.1 to 0.2 eV per atom above measured ones, but those of Pt's alloys with Cr or Fe (CrPt₃, FePt, FePt₃ and Fe₃Pt) lay about as far below.", "r²SCAN can give a metal moments that are too large, or that the real one lacks, and can choose the wrong order."], "caution": "Some of these results are doubtful; see the notes after them.", "structure": {"cell": {"a": 6.195}, "sites": [["Ti", "4a", 0, 0, 0], ["Mo", "4b", 0.5, 0.5, 0.5], ["Mo", "4c", 0.25, 0.25, 0.25], ["Cr", "4d", 0.75, 0.75, 0.75]], "relaxed_in": "r²SCAN", "before_relaxation": {"source": "a calculated one from the Open Quantum Materials Database", "space_group": "F-43m", "cell": {"a": 6.176}, "sites": [["Ti", "4a", 0, 0, 0], ["Mo", "4b", 0.5, 0.5, 0.5], ["Mo", "4c", 0.25, 0.25, 0.25], ["Cr", "4d", 0.75, 0.75, 0.75]]}}, "values": {"formation_energy_eV_per_atom": 0.023, "energy_above_hull_meV_per_atom": 133, "cohesive_energy_eV_per_atom": 4.83, "band_gap_eV": 0.0, "states_at_fermi_level_per_eV_per_atom": 0.8, "unenhanced_sommerfeld_coefficient_mJ_per_K2_per_mol_of_atoms": 1.9, "density_g_per_cm3": 8.15, "volume_Å3_per_atom": 14.86, "magnetic_order": "antiferromagnetic", "kind_of_order_is_decided_in_this_method": true, "net_moment_μB_per_formula_unit": 0.0, "dimensions_of_bonding": 3, "is_polar": false, "nearest_neighbours_Å": {"Mo–Mo": 2.68, "Ti–Cr": 2.68, "Ti–Mo": 2.68}, "neighbours": {"Ti": "10 Mo (4 at 2.68 and 6 at 3.10 Å) and 4 Cr at 2.68 Å", "Mo1": "4 Mo at 2.68 Å, 4 Cr at 2.68 Å and 6 Ti at 3.10 Å", "Mo2": "4 Mo at 2.68 Å, 4 Ti at 2.68 Å and 6 Cr at 3.10 Å", "Cr": "4 Ti at 2.68 Å and 10 Mo (4 at 2.68 and 6 at 3.10 Å)"}, "lowest_mixture_of_other_formulas": [{"formula": "TiMo2", "space_group": "I4/mmm", "share_of_atoms": 0.75, "formation_energy_eV_per_atom": -0.147, "structure_is_from": "OQMD"}, {"formula": "Cr", "share_of_atoms": 0.25}], "energy_above_that_mixture_meV_per_atom": 133}, "notes_on_the_results": {"notes": ["Another structure of this formula, one built by analogy with a form of TiWMo₂, in space group Fm-3m, lies 54 meV per atom above the crystal.", "In its magnetic order, a distortion strains the crystal by up to 0.6%, which is averaged out in the structure that is given."]}, "run_times": {"relaxation_and_ground_state": ["The learned potential PET-OMat, first guess at the structure, which DFT may not use (4 atoms): 14 s on 4 vCPUs (AMD EPYC).", "r²SCAN single point, 3 runs (4 atoms, spin-polarised): from 14 s (6×6×6 k-mesh) to 18 s (8×8×8 k-mesh, light settings) on 4 vCPUs (Intel Xeon), summing to 46 s.", "r²SCAN relaxation (4 atoms, 9×9×9 k-mesh, spin-polarised, 5 steps): 31 s on 4 vCPUs (Intel Xeon).", "r²SCAN relaxation, 3 runs (spin-polarised): from 8 s (4 atoms, 16×16×16 k-mesh, 4 steps) to 10 s (4 atoms, 15×15×15 k-mesh, 4 steps) on 16 vCPUs (AMD EPYC), summing to 27 s.", "r²SCAN single point, 8 runs (light settings): from 7 s (4 atoms, 8×8×8 k-mesh) to 52 s (16 atoms, 128 k-points, spin-polarised) on 4 vCPUs (Intel Xeon), summing to 3.2 min.", "r²SCAN single point (8 atoms, 2,048 k-points, spin-polarised): 49 s on 16 vCPUs (Intel Xeon).", "r²SCAN single point with band energies (8 atoms, 2,048 k-points, bands at 186 k-points, spin-polarised): 33 s on 16 vCPUs (AMD EPYC).", "Together these used 48 vCPU-minutes."]}}